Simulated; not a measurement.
{"formula": "Zn2SnGeN4", "space_group": "I-4", "property": "refractive index and optical absorption", "method": {"name": "r²SCAN by independent particles, moved to HSE06's gap, without excitons, local fields, phonons or spin–orbit coupling", "program": "dft", "known_error": "In our tests on 54 crystals with direct gaps over 1.2 eV, it missed the refractive index measured below the gap by 3% on average, while Abbe numbers were about a quarter too high, and absorption near the edge was often only half the measured."}, "notes": ["The onsets share the error of HSE06's gap. In our tests on 150 semiconductors to which it gave 1 to 4 eV, HSE06 missed the measured gap by 0.3 eV on average, and was up to about 1 eV too narrow in ionic ones.", "The remaining notes are on the crystal's structure and ground state.", "The gap in r²SCAN is typically 20 to 30% too narrow, by our tests."], "caution": "Some of these results are doubtful; see the notes after them.", "values": {"refractive_index_at_long_wavelengths": 2.39, "electronic_permittivity": 5.71, "refractive_index_at_589_nm": 2.69, "refractive_index_at_589_nm_by_polarisation": {"across c": 2.68, "along c": 2.69}, "birefringence_at_long_wavelengths": 0.005, "birefringence_at_589_nm": 0.011, "abbe_number": null, "onset_of_direct_absorption_at_1_per_μm_eV": 2.04, "onset_above_band_gap_eV": 0.01, "onset_of_direct_absorption_at_10_per_μm_eV": 3.06, "direct_absorption_at_589_nm_per_μm": 2.8, "efficiency_of_an_ideal_solar_cell_0.5_μm_thick_by_direct_absorption_percent": 21.6}, "structure": {"cell": {"a": 4.647, "c": 9.166}, "sites": [["Zn", "2a", 0, 0, 0], ["Zn", "2c", 0, 0.5, 0.25], ["Sn", "2b", 0, 0, 0.5], ["Ge", "2d", 0, 0.5, 0.75], ["N", "8g", 0.2306, 0.2647, 0.8673]], "relaxed_in": "r²SCAN", "starting_structure": "a calculated one from the Open Quantum Materials Database"}, "ground_state": {"method": "r²SCAN", "program": "dft", "energy_above_hull_meV_per_atom": 15, "magnetic_order": "none"}, "notes_on_the_results": {"notes": ["Every transition is moved up by 0.87 eV, which makes the least direct gap 2.03 eV, as in HSE06. That is also its band gap.", "The transition across r²SCAN's least direct gap, at Γ, is allowed: its Kane energy 2|p|²/m is 8.33 eV, as a mean over polarisations (8.4 across c and 8.3 along c). That is summed over the 3 transitions within about 0.03 eV of the lowest.", "Up to 9 eV, the mean ε₂, smoothed, has peaks of 4.1 at 5.5 eV and 6.2 at 8.2 eV.", "Light of 589 nm lies above the direct gap, so the index there is the real part of a complex one, which we haven't tested and which can change fast with the wavelength. The mean index rises by 0.0197 from 656 to 486 nm, for an Abbe number of 85.6, which doesn't count, since the crystal absorbs at or near those wavelengths.", "Sunlight (AM1.5G) offers 13.9 mA/cm² above the band gap of 2.03 eV, of which a film 500 nm thick on a mirror, with no reflection at its front, absorbs 13.6. With only the radiative loss of a perfect absorber with that gap, a film's efficiency would be 21.6%."]}, "run_times": {"this_property": ["HSE06 single point (8 atoms, 128 k-points): 9 s on 16 vCPUs (AMD EPYC).", "r²SCAN single point with independent-particle optics, 2 runs (8 atoms, 6×6×6 k-mesh): 11 s (1 k-point for the optics, 11 empty bands) and 82 s (23 empty bands) on 4 vCPUs (AMD EPYC).", "Together these used 8.6 vCPU-minutes."]}}